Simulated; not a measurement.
{"formula": "Fr2TlF5", "space_group": "P4/mmm", "property": "spin–orbit splittings at the band edges", "method": {"name": "r²SCAN with spin–orbit coupling", "program": "dft", "known_error": "In our tests on 11 semiconductors with no atom heavier than tellurium, r²SCAN's split-off energies were typically 5% under the measured ones (in Carrier and Wei, arXiv:cond-mat/0403409), while its gaps are usually too narrow, and its spin splittings have had only one test against measurement (Sakano et al., arXiv:1205.3005)."}, "notes": ["The bands, and so the gap, were made self-consistent with spin–orbit coupling, with no atom moved.", "The crystal has an inversion, which with time reversal keeps every level twofold, so no band's spins are split.", "The remaining notes are on the crystal's structure and ground state.", "Nearly all the compounds of Fr from which the hull is built are copies of like elements' compounds, so a missing competing phase is likelier than usual.", "The gap of a halide in r²SCAN is typically 25 to 35% too narrow, by our tests."], "structure": {"cell": {"a": 6.774, "c": 4.464}, "sites": [["Fr", "2e", 0, 0.5, 0.5], ["Tl", "1a", 0, 0, 0], ["F", "1b", 0, 0, 0.5], ["F", "4j", 0.223, 0.223, 0]], "relaxed_in": "r²SCAN", "starting_structure": "a guess, made by putting other elements into another crystal's structure, with its cell estimated from like compounds, by learned potentials and a fit to DFT's volumes"}, "values": {"r²SCAN_gap_without_the_coupling_eV": 3.82, "r²SCAN_gap_with_the_coupling_eV": 3.8, "valence_top_at": "Z", "conduction_bottom_at": "Γ", "valence_spin_splitting_meV": 0, "valence_spin_splitting_coefficient_α_eV_Å": 0, "conduction_spin_splitting_meV": 0, "conduction_spin_splitting_coefficient_α_eV_Å": 0}, "ground_state": {"method": "r²SCAN", "program": "dft", "energy_above_hull_meV_per_atom": 0, "magnetic_order": "none"}, "notes_on_the_results": {"notes": ["Without the coupling, neither edge is a threefold level that lies clear of the other bands, so no split-off energy is given."]}, "run_times": {"this_property": ["r²SCAN+SOC single point with band energies (8 atoms, 48 k-points, with a search for the band edges over many further k-points): 78 s on 16 vCPUs (Intel Xeon)."]}}